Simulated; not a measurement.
{"formula": "TlSbO3", "space_group": "P6_322", "property": "band gap", "method": {"name": "HSE06, without phonons or spin–orbit coupling, but for the values that name the coupling", "program": "dft", "known_error": "In our tests on 31 oxides and halides of Zn, Cd, Ga, In, Ge, Sn or Sb, HSE06's gap was nearly always narrower than the measured one, by 0.55 eV on average."}, "notes": ["HSE06's band edges were sought on its k-mesh, at points where the ground state's bands lie at or near their edges, and where its own levels pointed to a narrower gap. So a place that symmetry doesn't fix is usually taken from those bands, and is only rough.", "The change that spin–orbit coupling makes to the gap is from HSE06 made self-consistent with it.", "Coordinates of k are in the reciprocal axes of the conventional cell."], "caution": "The crystal's structure or ground state is in some doubt; see the notes after the results.", "values": {"band_gap_eV": 3.23, "gap_type": "indirect, but nearly direct", "valence_top_at": "Γ", "conduction_bottom_at": "near k = (0.12, 0, 0)", "least_direct_gap_eV": 3.26, "least_direct_gap_at": "Γ", "band_gap_with_spin_orbit_eV": 3.15, "gap_type_with_spin_orbit": "indirect", "least_direct_gap_with_spin_orbit_eV": 3.21}, "structure": {"cell": {"a": 5.323, "c": 14.025}, "sites": [["Tl", "4f", "1/3", "2/3", -0.0625], ["Sb", "2b", 0, 0, 0.25], ["Sb", "2c", "1/3", "2/3", 0.25], ["O", "12i", 0.0478, 0.3333, 0.171]], "relaxed_in": "r²SCAN+rVV10", "starting_structure": "a calculated one from the Materials Project"}, "ground_state": {"method": "r²SCAN+rVV10", "program": "dft", "energy_above_hull_meV_per_atom": 0, "band_gap_eV": 2.72, "band_gap_with_spin_orbit_eV": 2.64, "magnetic_order": "none"}, "notes_on_the_results": {"notes": ["At their nearest, the two edges' k-points lie 0.17 Å⁻¹ apart.", "The remaining notes are on the crystal's structure and ground state.", "The crystal's relaxation moved far from the starting structure."]}, "run_times": {"this_property": ["HSE06 single point with band energies, 2 runs (20 atoms): 45 s (32 k-points, bands at 1 k-point) and 56 s (50 k-points, bands at 3 k-points) on 16 vCPUs.", "HSE06+SOC single point with band energies (20 atoms, 32 k-points, bands at 1 k-point): 3.4 min on 32 vCPUs (AMD EPYC).", "Together these used 2.3 vCPU-hours."]}}